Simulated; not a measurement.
{"material": "amorphous SiO₂/largely crystalline HfO₂ with an oxide layer of Mo", "family": "dipole layers between amorphous silica and largely crystalline hafnia", "design": {"dopant": "Mo", "codopant": null, "share": 50}, "added_cations_1e14_per_cm2": {"Mo": 7.26}, "method": "Learned potentials made this structure. NEP89 quenched the two films, and PET-MAD relaxed them, and then, with every mass set to 25 u, melted the middle of the stack at 5000 K, held it at 3200 K for 4.5 ps, cooled it to 1400 K in 9 ps and then to 100 K, and relaxed it. r²SCAN at 500 eV (PAW, Γ point, dipole correction) then relaxed it for up to 12 steps, towards 0.12 eV/Å. Atoms tagged 0 stayed where the potentials put them, and those tagged 2 moved as one body. The undoped stacks' and crystalline oxides' values were calculated beforehand in the DFT code, with the same PAW files. A threshold shift is the vacuum step of a blank, which is the same stack with a layer of HfO₂, less this stack's.", "check_against_measurements": "This method missed its check: for six elements, differences between mean shifts were 0.32 V off, where 0.25 was allowed and predicting no change gives 0.44. That supports a large change's direction, and not its size. The other quantities are unchecked. No measured shift was compared for Mo.", "limits": "There is no silicon channel, gate metal or fixed charge, and the layer was put at the interface by hand. The potentials have no explicit long-range electrostatics. PET-MAD's energies favour large dipoles more than r²SCAN's do, so it probably exaggerates differences between layers. The slab's free faces can set its gap. The melt's height is fixed by an assumed volume for each oxide, which the added thickness mostly repeats.", "note": "This is one small glass. Its step scatters from glass to glass by 0.6 to 1.2 V, depending on the layer, so only the mean of many is a prediction. A state's shares are as the DFT code divides it among the atoms, and another division would give other shares.", "zero_of_the_shifts": "The blank only adds HfO₂ to HfO₂, which should shift nothing, yet its vacuum step lies 0.26 ± 0.05 V from that of the stack with no layer, for an unknown cause. So the zero of these shifts is unsure by about that much, and those from the blank were mostly more negative than the measured ones. This layer's mean shift is negative from the blank and positive from the stack with no layer, so the calculation doesn't show which way it moves a threshold.", "threshold_shift_of_all_cells_V": {"mean": -0.252, "standard_error": 0.083, "cells": 124, "mean_from_the_stack_with_no_layer": 0.008}, "r2SCAN": {"vacuum_step_hafnia_less_silica_eV": 0.332, "slab_gap_eV": 1.571, "highest_filled_state_shares": {"Si": 0.0, "O": 0.95, "Hf": 0.05, "Mo": 0.0}, "lowest_empty_state_shares": {"Si": 0.0, "O": 0.38, "Hf": 0.01, "Mo": 0.62}, "threshold_shift_V": -1.736, "largest_force_left_eV_per_angstrom": 0.099, "dopants": {"Mo": {"effective_coordination_number": 3.83, "oxygen_bond_angstrom": 1.779, "share_of_its_oxygens_on_Si": 0.14, "share_of_its_oxygens_on_Hf": 0.31}}, "Si_O_Si_bridges": 46, "oxygens_on_one_Si": 4, "O_O_bonds": 0}, "structure_from_the_learned_potentials": {"cell_angstrom": [10.5, 10.5, 31.0], "elements": "Si O Si O O Si Si O Si O O O O Si O Si O O O O Si O Si O O Si Si Si O O O O Si O O Si O O O Si O O O Si O Si O O O O O O O Si Si O O O O O O O Si Si Si O Si O O Si O O O Hf O O O Hf Hf O Hf O O O O O O O O O O Hf O O O Hf O O O Hf O O O O O Hf O O O Hf O Hf O Hf Hf O Hf O O O O O Hf Hf O Hf Hf O O O Hf O Hf Hf O O Hf O O O Hf O Hf Hf Mo O Mo Mo O O O O O Mo Mo O O O O O O O O Mo O O O O O O O O Mo O Mo O", "tags": "00001100011011111111101000011110101011010100110101001100111000000000110012211121221212212221111111212211222122122122121112221111221221122122211111111111111111111111111111111111", "positions_angstrom": [[4.75, 7.036, 8.776], [2.42, 5.132, 6.03], [0.911, 1.338, 6.295], [9.968, 1.146, 5.526], [8.445, 0.676, 12.104], [7.312, 5.623, 9.406], [4.015, 5.354, 6.408], [6.361, 6.863, 8.986], [9.177, 10.267, 5.959], [10.04, 8.063, 9.759], [5.74, 0.69, 11.988], [8.077, 5.046, 8.129], [2.027, 3.806, 12.682], [4.332, 0.691, 11.17], [6.34, 4.633, 10.25], [0.714, 8.253, 12.663], [3.065, 4.366, 10.368], [10.119, 7.133, 12.212], [4.554, 0.79, 9.564], [2.071, 8.799, 9.583], [1.681, 4.65, 9.568], [4.184, 5.686, 8.017], [3.045, 8.445, 10.835], [8.884, 2.545, 8.241], [4.571, 6.675, 5.62], [6.017, 2.934, 6.383], [1.333, 4.062, 6.624], [7.124, 1.38, 11.495], [2.124, 7.804, 12.002], [2.881, 6.347, 15.853], [3.608, 9.802, 11.468], [9.097, 10.41, 7.599], [0.559, 3.426, 12.08], [2.568, 8.235, 5.639], [3.442, 1.962, 11.588], [8.727, 3.839, 7.268], [0.194, 9.716, 12.176], [7.08, 1.261, 9.865], [7.56, 3.459, 6.178], [9.163, 7.384, 10.926], [10.188, 4.301, 6.631], [7.126, 2.924, 11.993], [1.618, 2.688, 5.789], [0.97, 7.788, 8.992], [1.388, 6.231, 9.272], [9.988, 0.561, 11.594], [4.386, 8.223, 7.716], [0.365, 1.821, 12.089], [6.209, 0.022, 7.635], [9.9, 0.637, 9.988], [0.701, 8.116, 7.457], [10.209, 9.089, 5.439], [0.501, 4.042, 10.56], [3.346, 3.57, 11.757], [6.171, 10.5, 6.005], [0.667, 1.459, 7.895], [8.524, 6.015, 10.401], [4.747, 4.113, 12.344], [4.141, 7.401, 10.238], [5.818, 1.536, 5.544], [7.659, 10.104, 5.429], [1.819, 3.884, 8.145], [4.148, 8.184, 6.093], [5.887, 1.155, 8.745], [1.2, 8.951, 6.153], [4.926, 4.071, 5.991], [9.696, 1.158, 8.485], [5.078, 9.391, 5.504], [9.886, 3.974, 13.08], [6.273, 4.28, 11.831], [1.77, 10.483, 6.165], [5.759, 2.565, 7.954], [7.202, 0.551, 18.011], [4.311, 2.558, 25.147], [0.311, 9.562, 23.558], [6.718, 4.3, 21.894], [0.435, 7.34, 17.012], [5.435, 9.65, 21.442], [6.977, 7.808, 24.044], [3.938, 6.057, 19.905], [4.314, 6.056, 25.145], [3.168, 0.808, 25.568], [9.179, 9.525, 19.822], [5.61, 7.806, 25.516], [4.192, 7.967, 21.481], [0.313, 6.06, 23.558], [5.561, 9.56, 23.56], [6.914, 5.503, 12.724], [0.358, 4.308, 25.513], [8.087, 2.558, 23.755], [8.089, 6.058, 23.753], [2.744, 4.363, 20.194], [1.468, 7.758, 21.893], [9.454, 7.849, 21.708], [4.654, 0.879, 17.333], [5.309, 6.078, 21.413], [5.568, 6.298, 16.477], [1.449, 0.794, 21.914], [8.417, 4.308, 25.566], [0.062, 6.074, 21.456], [5.558, 2.559, 23.56], [3.169, 7.809, 25.567], [1.583, 2.599, 20.099], [1.644, 9.529, 20.046], [0.308, 2.557, 23.555], [9.563, 2.557, 25.143], [3.167, 4.309, 25.571], [4.164, 0.883, 21.619], [5.609, 4.307, 25.516], [9.565, 9.557, 25.146], [6.682, 0.752, 21.92], [9.562, 6.057, 25.143], [0.361, 0.809, 25.515], [8.004, 4.367, 20.276], [1.726, 4.308, 24.042], [2.839, 9.559, 23.756], [2.673, 0.851, 20.223], [5.561, 6.058, 23.559], [8.323, 5.244, 15.582], [6.576, 9.29, 19.77], [1.48, 4.382, 21.903], [8.419, 0.81, 25.57], [4.313, 9.558, 25.145], [6.976, 0.808, 24.045], [6.744, 7.875, 21.901], [0.074, 9.59, 21.394], [8.044, 7.798, 20.232], [6.699, 6.107, 20.022], [2.836, 2.559, 23.757], [2.84, 6.057, 23.756], [5.476, 2.483, 21.39], [5.609, 0.81, 25.517], [1.726, 0.807, 24.041], [2.659, 7.689, 20.186], [7.952, 7.224, 17.766], [8.088, 9.558, 23.762], [1.728, 7.808, 24.042], [4.252, 4.188, 21.542], [8.419, 7.805, 25.57], [0.36, 7.809, 25.514], [6.975, 4.308, 24.042], [9.42, 4.343, 21.785], [8.517, 1.081, 19.583], [0.106, 2.66, 21.457], [6.888, 7.371, 12.954], [2.153, 0.906, 18.137], [0.86, 1.268, 16.929], [1.118, 6.81, 15.575], [3.695, 8.834, 15.489], [0.81, 10.494, 15.84], [9.503, 0.916, 21.391], [7.952, 2.75, 14.641], [9.921, 1.068, 17.97], [4.102, 7.649, 16.605], [3.635, 2.791, 17.492], [4.306, 10.046, 19.545], [0.351, 5.352, 15.097], [9.406, 2.899, 19.739], [4.955, 3.476, 16.704], [7.862, 8.198, 11.546], [7.559, 7.728, 14.467], [5.298, 7.92, 12.971], [2.388, 2.396, 16.195], [5.652, 10.208, 18.187], [0.865, 8.12, 14.27], [9.183, 6.071, 19.927], [6.936, 2.488, 19.99], [3.179, 7.976, 18.046], [4.056, 2.489, 19.476], [1.446, 6.058, 19.949], [10.311, 2.805, 15.868], [5.678, 8.738, 17.176], [9.27, 3.76, 14.835], [7.42, 4.534, 18.076], [7.279, 5.861, 16.985], [2.744, 4.222, 18.095]]}, "structure_after_r2SCAN": {"cell_angstrom": [10.5, 10.5, 31.0], "elements": "Si O Si O O Si Si O Si O O O O Si O Si O O O O Si O Si O O Si Si Si O O O O Si O O Si O O O Si O O O Si O Si O O O O O O O Si Si O O O O O O O Si Si Si O Si O O Si O O O Hf O O O Hf Hf O Hf O O O O O O O O O O Hf O O O Hf O O O Hf O O O O O Hf O O O Hf O Hf O Hf Hf O Hf O O O O O Hf Hf O Hf Hf O O O Hf O Hf Hf O O Hf O O O Hf O Hf Hf Mo O Mo Mo O O O O O Mo Mo O O O O O O O O Mo O O O O O O O O Mo O Mo O", "tags": "00001100011011111111101000011110101011010100110101001100111000000000110012211121221212212221111111212211222122122122121112221111221221122122211111111111111111111111111111111111", "positions_angstrom": [[4.75, 7.036, 8.776], [2.42, 5.132, 6.03], [0.911, 1.338, 6.295], [9.968, 1.146, 5.526], [8.417, 0.677, 12.101], [7.334, 5.637, 9.418], [4.015, 5.354, 6.408], [6.361, 6.863, 8.986], [9.177, 10.267, 5.959], [10.057, 8.084, 9.772], [5.72, 0.697, 11.973], [8.077, 5.046, 8.129], [2.035, 3.837, 12.656], [4.314, 0.704, 11.159], [6.385, 4.646, 10.279], [0.713, 8.366, 12.683], [3.086, 4.389, 10.35], [10.069, 7.27, 12.272], [4.551, 0.787, 9.552], [2.077, 8.81, 9.551], [1.702, 4.668, 9.556], [4.184, 5.686, 8.017], [3.027, 8.46, 10.822], [8.884, 2.545, 8.241], [4.571, 6.675, 5.62], [6.017, 2.934, 6.383], [1.333, 4.062, 6.624], [7.103, 1.397, 11.505], [2.075, 7.829, 11.967], [3.203, 6.962, 15.837], [3.581, 9.82, 11.451], [9.097, 10.41, 7.599], [0.548, 3.533, 12.07], [2.568, 8.235, 5.639], [3.44, 1.989, 11.557], [8.727, 3.839, 7.268], [0.225, 9.822, 12.149], [7.07, 1.288, 9.869], [7.56, 3.459, 6.178], [9.158, 7.44, 10.941], [10.188, 4.301, 6.631], [7.117, 2.933, 12.032], [1.618, 2.688, 5.789], [0.97, 7.788, 8.992], [1.408, 6.242, 9.244], [9.966, 0.642, 11.605], [4.386, 8.223, 7.716], [0.262, 1.946, 12.111], [6.209, 0.022, 7.635], [9.893, 0.684, 9.996], [0.701, 8.116, 7.457], [10.209, 9.089, 5.439], [0.513, 4.087, 10.525], [3.353, 3.592, 11.746], [6.171, 10.5, 6.005], [0.667, 1.459, 7.895], [8.551, 6.06, 10.396], [4.75, 4.14, 12.332], [4.123, 7.406, 10.228], [5.818, 1.536, 5.544], [7.659, 10.104, 5.429], [1.819, 3.884, 8.145], [4.148, 8.184, 6.093], [5.887, 1.155, 8.745], [1.2, 8.951, 6.153], [4.926, 4.071, 5.991], [9.696, 1.158, 8.485], [5.078, 9.391, 5.504], [9.92, 4.247, 12.99], [6.287, 4.303, 11.866], [1.77, 10.483, 6.165], [5.759, 2.565, 7.954], [7.385, 1.395, 18.123], [4.676, 3.504, 25.135], [0.675, 10.508, 23.547], [7.07, 5.249, 21.886], [0.598, 7.35, 16.977], [5.765, 10.546, 21.451], [7.341, 8.754, 24.033], [4.3, 7.04, 19.876], [4.678, 7.003, 25.134], [3.532, 1.755, 25.557], [9.425, 10.465, 19.886], [5.974, 8.753, 25.505], [4.532, 8.877, 21.539], [0.677, 7.006, 23.547], [5.926, 10.507, 23.549], [6.907, 5.559, 12.731], [0.722, 5.254, 25.502], [8.451, 3.504, 23.744], [8.454, 7.005, 23.742], [3.06, 5.372, 20.132], [1.832, 8.696, 21.879], [9.803, 8.778, 21.737], [4.861, 1.556, 17.268], [5.667, 7.001, 21.398], [5.842, 6.976, 16.527], [1.799, 1.75, 21.904], [8.782, 5.255, 25.555], [0.431, 7.033, 21.447], [5.923, 3.506, 23.548], [3.534, 8.755, 25.556], [1.983, 3.546, 20.068], [1.918, 10.458, 20.059], [0.672, 3.503, 23.544], [9.927, 3.503, 25.132], [3.531, 5.255, 25.56], [4.542, 1.805, 21.582], [5.973, 5.254, 25.504], [9.93, 10.504, 25.135], [7.079, 1.656, 21.83], [9.926, 7.003, 25.132], [0.725, 1.756, 25.504], [8.376, 5.319, 20.269], [2.09, 5.255, 24.031], [3.204, 10.506, 23.745], [3.009, 1.753, 20.235], [5.926, 7.004, 23.547], [8.745, 5.851, 15.504], [6.81, 10.059, 19.754], [1.845, 5.343, 21.866], [8.784, 1.756, 25.559], [4.678, 10.505, 25.134], [7.34, 1.755, 24.034], [7.092, 8.788, 21.912], [0.384, 10.534, 21.416], [8.378, 8.717, 20.277], [7.051, 7.029, 20.002], [3.201, 3.506, 23.746], [3.204, 7.004, 23.745], [5.85, 3.412, 21.401], [5.974, 1.756, 25.506], [2.09, 1.754, 24.03], [3.038, 8.682, 20.187], [8.283, 8.044, 17.503], [8.452, 10.505, 23.751], [2.092, 8.755, 24.031], [4.609, 5.081, 21.401], [8.783, 8.752, 25.559], [0.724, 8.756, 25.503], [7.34, 5.255, 24.031], [9.788, 5.294, 21.761], [8.778, 2.018, 19.657], [0.48, 3.61, 21.431], [6.837, 7.434, 12.9], [2.438, 1.664, 18.188], [1.138, 1.94, 16.988], [1.406, 7.044, 15.541], [4.099, 9.395, 15.304], [1.102, 11.088, 15.987], [9.86, 1.877, 21.396], [7.987, 3.364, 14.745], [10.198, 1.857, 18.035], [4.403, 8.347, 16.578], [3.911, 3.578, 17.489], [4.529, 10.788, 19.564], [0.829, 5.562, 14.88], [9.748, 3.816, 19.728], [5.234, 4.121, 16.6], [7.816, 8.24, 11.488], [7.443, 7.898, 14.416], [5.24, 7.941, 12.84], [2.552, 3.18, 16.266], [5.879, 10.965, 18.183], [0.935, 8.364, 14.279], [9.543, 7.035, 19.907], [7.268, 3.484, 19.978], [3.374, 8.806, 17.911], [4.434, 3.212, 19.326], [1.811, 7.04, 19.917], [10.444, 3.254, 15.79], [5.926, 9.462, 17.19], [9.411, 4.243, 14.804], [7.809, 5.435, 18.049], [7.623, 6.638, 16.84], [3.163, 5.111, 18.054]]}, "run_times": ["melt and quench of 2 cells with the learned potential PET-MAD, 64 runs (176 atoms): 2,245 to 7,920 s each on 4 vCPUs (AMD EPYC, Intel Xeon).", "r²SCAN relaxation, 128 runs (176 atoms): 134 to 1,519 s each on 16 vCPUs (AMD EPYC, Intel Xeon).", "HSE06 single point, 4 runs (176 atoms): 613 to 1,022 s each on 16 vCPUs (AMD EPYC, Intel Xeon)."]}